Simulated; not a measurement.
{"material": "amorphous SiO₂/largely crystalline HfO₂ with an oxide layer of Dy, at 3.6×10¹⁴ cations/cm²", "family": "thinner and thicker dipole layers between amorphous silica and largely crystalline hafnia", "design": {"dopant": "Dy", "codopant": null, "share": 50, "cations": 4}, "added_cations_1e14_per_cm2": {"Dy": 3.63}, "method": "Learned potentials made this structure. NEP89 quenched the two films, and PET-MAD relaxed them, and then, with every mass set to 25 u, melted the middle of the stack at 5000 K, held it at 3200 K for 4.5 ps, cooled it to 1400 K in 9 ps and then to 100 K, and relaxed it. r²SCAN in our DFT code at 500 eV (PAW, Γ point, dipole correction) then relaxed it for up to 12 steps, towards 0.12 eV/Å. Atoms tagged 0 stayed where the potentials put them, and those tagged 2 moved as one body. The undoped stacks' and crystalline oxides' values were calculated beforehand in our DFT code, with the same PAW files. A threshold shift is the vacuum step of a blank, which is the same stack with a layer of HfO₂, less this stack's. The learned potential is poor for open 4f shells, so it melted Y in place of Dy, and only the DFT relaxation tells the two apart. There Dy is trivalent, with its 4f electrons held in the core, so their levels are left out of the gap. The blank's layer has as many cations as this one. What HSE06 adds to the blank is taken from a blank with eight. No cell was tested for whether bonds still join the silica to the hafnia.", "check_against_measurements": "At this dose the method failed its check. With La, Al and Y, mean shifts from the blank were 0.165 V off, where predicting no shift gives 0.166, though the three came out in the measured order. From the stack with no layer, which wasn't the check's zero, they were 0.05 V off. The measured values were interpolated or scaled from other doses, and the other elements and quantities are unchecked at this one. Measured with Dy alone, in other stacks: about −0.25 V from a 1 nm cap, of which an unknown share reached the interface (Van Elshocht et al., Journal of Vacuum Science and Technology B 27, 209, 2009).", "limits": "There is no silicon channel, gate metal or fixed charge, and the layer was put at the interface by hand. The potentials have no explicit long-range electrostatics. PET-MAD's energies favour large dipoles more than r²SCAN's do, so it probably exaggerates differences between layers. The slab's free faces can set its gap. The melt's height is fixed by an assumed volume for each oxide, which the added thickness mostly repeats.", "note": "This is one small glass. Its step scatters from glass to glass by 0.6 to 1.2 V, depending on the layer, so only the mean of many is a prediction. A state's shares are as our DFT code divides it among the atoms, and another division would give other shares.", "caution": "Some of these results are doubtful; see the notes after them.", "zero_of_the_shifts": "The blank only adds HfO₂ to HfO₂, which should shift nothing, yet its vacuum step lies 0.21 ± 0.05 V from that of the stack with no layer, for an unknown cause. So the zero of these shifts is unsure by about that much, and those from the blank were mostly more negative than the measured ones. This layer's mean shift is negative from the blank and positive from the stack with no layer, so the calculation doesn't show which way it moves a threshold.", "threshold_shift_of_all_cells_V": {"mean": -0.096, "standard_error": 0.072, "cells": 127, "mean_from_the_stack_with_no_layer": 0.116}, "r2SCAN": {"vacuum_step_hafnia_less_silica_eV": -1.859, "slab_gap_eV": 4.05, "highest_filled_state_shares": {"O": 0.93, "Si": 0.03, "Hf": 0.01, "Dy": 0.03}, "lowest_empty_state_shares": {"O": 0.39, "Si": 0.0, "Hf": 0.6, "Dy": 0.0}, "threshold_shift_V": 0.413, "largest_force_left_eV_per_angstrom": 0.126, "dopants": {"Dy": {"effective_coordination_number": 6.21, "oxygen_bond_angstrom": 2.308, "share_of_its_oxygens_on_Si": 0.36, "share_of_its_oxygens_on_Hf": 0.77}}, "Si_O_Si_bridges": 44, "oxygens_on_one_Si": 8, "O_O_bonds": 0}, "structure_from_the_learned_potentials": {"cell_angstrom": [10.5, 10.5, 28.0], "elements": "O Si O O O O Si O O O Si O O Si O O Si Si Si O O Si O O O Si Si O Si O O O Si O O Si Si O O Si O Si O Si O O O O Si Si O O Si O O Si O O Si O O O O O O O Si O O O Si O O O Hf O O O O O Hf O O Hf O O Hf O O O Hf O O O Hf O O O Hf O Hf O O O O O O O O O O O Hf O O Hf Hf Hf O O Hf O O Hf Hf Hf Hf Hf Hf Hf O O O Hf Hf Hf O O O O O O Hf O Dy O Dy O Dy O O Dy O O", "tags": "0100100010110011011101001011001101001001100010000001001000010111011011111122122211121122122121122121112221121222221121222221212221111111211112121111111111", "positions_angstrom": [[7.891, 5.193, 6.388], [9.335, 1.651, 10.452], [6.822, 0.282, 8.118], [1.609, 0.13, 8.069], [1.803, 1.628, 10.318], [0.536, 1.276, 5.947], [8.693, 3.921, 7.053], [8.406, 7.182, 8.09], [1.828, 9.659, 10.998], [0.491, 7.145, 7.982], [9.773, 4.476, 9.945], [7.811, 1.612, 9.927], [2.058, 3.404, 5.439], [9.74, 7.282, 9.028], [9.565, 6.091, 10.163], [6.719, 8.904, 10.247], [4.563, 2.6, 8.327], [0.193, 9.441, 11.2], [1.997, 4.838, 10.971], [6.31, 7.5, 12.593], [5.439, 8.671, 7.822], [4.506, 0.896, 13.227], [3.94, 5.146, 5.3], [1.858, 6.798, 5.709], [0.883, 4.369, 9.881], [4.308, 0.776, 5.998], [5.753, 7.889, 11.152], [10.134, 6.597, 14.836], [6.03, 9.64, 8.972], [7.02, 7.79, 5.916], [4.276, 8.62, 11.674], [3.668, 0.991, 11.841], [7.302, 1.797, 8.384], [10.022, 8.627, 9.927], [4.41, 7.724, 5.554], [0.564, 7.515, 6.386], [7.023, 0.129, 14.171], [9.622, 7.086, 5.758], [4.414, 2.258, 5.25], [3.106, 2.243, 11.018], [9.89, 0.393, 11.339], [1.221, 1.483, 8.871], [6.127, 2.892, 8.425], [3.434, 6.524, 6.036], [3.143, 5.484, 10.064], [3.928, 3.719, 7.372], [5.436, 10.142, 5.641], [4.317, 1.161, 7.59], [8.194, 6.815, 6.509], [3.628, 3.622, 5.784], [8.135, 2.38, 7.1], [0.06, 8.569, 12.581], [0.884, 2.815, 6.368], [3.536, 6.479, 7.646], [10.12, 1.492, 9.04], [1.424, 10.497, 6.447], [8.848, 4.271, 8.613], [2.868, 0.084, 5.71], [5.616, 8.594, 6.205], [9.449, 3.223, 10.985], [0.703, 9.109, 6.128], [8.544, 10.21, 13.961], [2.634, 3.572, 11.784], [4.542, 10.127, 9.677], [10.112, 3.799, 6.279], [4.081, 2.676, 9.834], [3.767, 6.703, 9.233], [1.507, 2.741, 7.884], [5.238, 6.854, 9.973], [6.633, 1.331, 15.211], [3.339, 9.291, 10.456], [2.946, 8.064, 9.481], [2.737, 7.441, 14.274], [6.641, 8.882, 18.705], [10.101, 0.777, 21.221], [8.354, 10.161, 20.934], [10.163, 1.054, 19.153], [6.602, 9.839, 22.746], [8.352, 7.438, 20.742], [8.349, 2.188, 20.734], [8.535, 2.408, 18.562], [4.661, 9.124, 16.994], [3.364, 3.869, 15.812], [4.851, 8.692, 22.323], [5.254, 3.902, 17.712], [8.686, 9.048, 16.795], [1.35, 8.693, 22.327], [1.35, 4.915, 20.936], [6.271, 4.502, 15.308], [4.85, 10.162, 20.931], [8.35, 3.439, 22.32], [6.588, 1.448, 18.946], [8.352, 4.913, 20.934], [4.784, 6.454, 17.02], [1.357, 7.561, 18.591], [3.102, 2.146, 22.69], [3.106, 7.398, 22.699], [4.558, 1.31, 16.948], [6.601, 6.026, 21.225], [3.102, 0.947, 19.08], [1.039, 7.071, 13.508], [1.346, 1.02, 17.09], [4.849, 4.914, 20.935], [6.598, 7.398, 22.694], [6.6, 2.147, 22.688], [3.154, 6.325, 19.12], [6.608, 6.328, 19.037], [4.847, 7.439, 20.739], [3.035, 8.822, 18.888], [4.849, 2.188, 20.734], [10.097, 2.145, 22.693], [1.35, 10.163, 20.934], [3.1, 0.777, 21.219], [1.348, 7.441, 20.744], [1.331, 8.978, 17.015], [10.182, 10.237, 17.494], [8.352, 8.691, 22.325], [6.573, 5.327, 17.069], [3.1, 9.839, 22.747], [1.347, 2.19, 20.737], [4.849, 3.439, 22.32], [10.102, 9.838, 22.75], [10.098, 7.396, 22.702], [3.267, 5.083, 17.326], [10.1, 6.029, 21.228], [1.36, 2.293, 18.641], [1.349, 3.441, 22.322], [6.603, 0.776, 21.219], [3.1, 6.029, 21.227], [4.692, 2.312, 18.684], [8.026, 4.044, 17.594], [10.102, 8.849, 18.94], [6.505, 9.226, 15.005], [8.328, 7.749, 18.573], [4.852, 7.774, 18.603], [5.106, 2.927, 15.46], [6.6, 4.587, 22.748], [10.009, 6.331, 18.917], [8.622, 1.085, 17.154], [3.826, 10.374, 14.263], [8.113, 6.636, 16.78], [10.1, 4.586, 22.75], [3.012, 10.175, 17.368], [3.099, 4.587, 22.75], [8.508, 8.182, 14.746], [6.013, 0.275, 12.891], [6.577, 10.409, 17.038], [1.505, 6.06, 17.142], [9.936, 5.295, 16.92], [2.919, 3.544, 18.651], [10.394, 3.462, 18.117], [4.613, 8.383, 14.001], [4.611, 2.432, 13.665], [1.364, 5.798, 12.08]]}, "structure_after_r2SCAN": {"cell_angstrom": [10.5, 10.5, 28.0], "elements": "O Si O O O O Si O O O Si O O Si O O Si Si Si O O Si O O O Si Si O Si O O O Si O O Si Si O O Si O Si O Si O O O O Si Si O O Si O O Si O O Si O O O O O O O Si O O O Si O O O Hf O O O O O Hf O O Hf O O Hf O O O Hf O O O Hf O O O Hf O Hf O O O O O O O O O O O Hf O O Hf Hf Hf O O Hf O O Hf Hf Hf Hf Hf Hf Hf O O O Hf Hf Hf O O O O O O Hf O Dy O Dy O Dy O O Dy O O", "tags": "0100100010110011011101001011001101001001100010000001001000010111011011111122122211121122122121122121112221121222221121222221212221111111211112121111111111", "positions_angstrom": [[7.891, 5.193, 6.388], [9.364, 1.714, 10.393], [6.822, 0.282, 8.118], [1.609, 0.13, 8.069], [1.774, 1.629, 10.322], [0.536, 1.276, 5.947], [8.693, 3.921, 7.053], [8.406, 7.182, 8.09], [1.892, 9.641, 10.966], [0.491, 7.145, 7.982], [9.783, 4.515, 9.928], [7.825, 1.642, 9.926], [2.058, 3.404, 5.439], [9.74, 7.282, 9.028], [9.538, 6.116, 10.176], [6.744, 8.932, 10.24], [4.563, 2.6, 8.327], [0.25, 9.513, 11.114], [2.069, 4.888, 10.882], [6.419, 7.64, 12.612], [5.439, 8.671, 7.822], [4.501, 1.128, 13.259], [3.94, 5.146, 5.3], [1.858, 6.798, 5.709], [0.896, 4.468, 9.842], [4.308, 0.776, 5.998], [5.794, 7.929, 11.173], [10.579, 6.92, 14.559], [6.03, 9.64, 8.972], [7.02, 7.79, 5.916], [4.327, 8.646, 11.694], [3.504, 1.049, 11.996], [7.302, 1.797, 8.384], [10.045, 8.633, 9.919], [4.41, 7.724, 5.554], [0.564, 7.515, 6.386], [7.204, 0.44, 13.763], [9.622, 7.086, 5.758], [4.414, 2.258, 5.25], [3.061, 2.257, 11.033], [10.021, 0.464, 11.188], [1.221, 1.483, 8.871], [6.127, 2.892, 8.425], [3.434, 6.524, 6.036], [3.288, 5.345, 9.954], [3.928, 3.719, 7.372], [5.436, 10.142, 5.641], [4.317, 1.161, 7.59], [8.194, 6.815, 6.509], [3.628, 3.622, 5.784], [8.135, 2.38, 7.1], [0.134, 8.77, 12.576], [0.884, 2.815, 6.368], [3.536, 6.479, 7.646], [10.111, 1.57, 8.963], [1.424, 10.497, 6.447], [8.848, 4.271, 8.613], [2.868, 0.084, 5.71], [5.616, 8.594, 6.205], [9.488, 3.262, 10.966], [0.703, 9.109, 6.128], [8.65, 10.576, 13.253], [2.571, 3.606, 11.751], [4.543, 10.122, 9.671], [10.112, 3.799, 6.279], [4.083, 2.592, 9.851], [3.848, 6.654, 9.224], [1.507, 2.741, 7.884], [5.293, 6.857, 10.017], [7.004, 1.778, 14.661], [3.394, 9.244, 10.449], [2.987, 7.975, 9.544], [3.105, 7.706, 14.211], [7.234, 9.628, 18.3], [10.644, 1.56, 20.741], [8.896, 10.944, 20.454], [10.703, 1.756, 18.674], [7.144, 10.622, 22.265], [8.895, 8.22, 20.262], [8.892, 2.971, 20.254], [9.074, 3.122, 18.101], [5.28, 9.934, 16.662], [3.952, 4.669, 15.261], [5.393, 9.474, 21.843], [5.721, 4.758, 17.332], [9.242, 9.772, 16.295], [1.893, 9.476, 21.846], [1.892, 5.698, 20.456], [6.838, 5.07, 14.858], [5.393, 10.945, 20.451], [8.893, 4.222, 21.84], [7.112, 2.19, 18.462], [8.894, 5.695, 20.454], [5.329, 7.282, 16.37], [1.896, 8.334, 18.104], [3.644, 2.929, 22.21], [3.648, 8.18, 22.219], [5.095, 2.136, 16.454], [7.143, 6.809, 20.745], [3.65, 1.715, 18.583], [1.466, 7.365, 13.298], [1.873, 1.767, 16.584], [5.391, 5.697, 20.455], [7.14, 8.181, 22.213], [7.142, 2.93, 22.208], [3.773, 7.073, 18.612], [7.109, 7.079, 18.542], [5.39, 8.222, 20.259], [3.536, 9.56, 18.316], [5.391, 2.971, 20.254], [10.64, 2.928, 22.213], [1.893, 10.946, 20.453], [3.643, 1.56, 20.739], [1.89, 8.224, 20.264], [1.827, 9.699, 16.482], [10.728, 10.961, 16.998], [8.895, 9.474, 21.845], [7.086, 6.024, 16.56], [3.642, 10.622, 22.266], [1.89, 2.973, 20.256], [5.392, 4.222, 21.84], [10.645, 10.62, 22.269], [10.641, 8.178, 22.222], [3.792, 5.873, 16.789], [10.643, 6.812, 20.748], [1.909, 2.994, 18.164], [1.892, 4.224, 21.842], [7.145, 1.558, 20.738], [3.642, 6.812, 20.747], [5.204, 3.093, 18.207], [8.505, 4.768, 17.208], [10.649, 9.586, 18.452], [6.975, 9.624, 14.795], [8.865, 8.475, 18.106], [5.399, 8.529, 18.133], [5.564, 3.557, 14.951], [7.142, 5.37, 22.268], [10.516, 7.068, 18.511], [9.17, 1.834, 16.656], [3.929, 10.777, 14.526], [8.626, 7.347, 16.338], [10.642, 5.369, 22.27], [3.537, 10.912, 16.702], [3.641, 5.37, 22.27], [8.99, 8.685, 14.326], [5.861, 0.295, 12.808], [7.197, 11.128, 16.635], [1.997, 6.775, 16.762], [10.432, 5.958, 16.576], [3.399, 4.295, 18.061], [10.897, 4.138, 17.692], [5.016, 8.631, 14.119], [4.787, 2.695, 13.393], [1.604, 6.013, 11.92]]}, "notes_on_the_results": {"known_limit": "Where our DFT code holds a lanthanide's 4f shell in the core, it uses pslibrary's PAW files with an added f projector. That projector was set by agreement with VASP, so a repeat in VASP isn't wholly independent. "}, "run_times": ["melt and quench of 2 cells with the learned potential PET-MAD, 64 runs (154 atoms): 2,453 to 8,651 s each on 4 vCPUs (AMD EPYC, Intel Xeon).", "r²SCAN relaxation in our DFT code, 128 runs (154 atoms): 119 to 1,497 s each on 16 vCPUs (AMD EPYC, Intel Xeon).", "HSE06 single point in our DFT code, 4 runs (154 atoms): 420 to 805 s each on 16 vCPUs (AMD EPYC, Intel Xeon)."]}